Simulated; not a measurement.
{"material": "amorphous Si₈₉Zr₁₁ oxide", "family": "silicate glasses and oxynitrides", "design": {"base": "Si", "second": "Zr", "second_percent": 11, "third": null, "third_percent": 0, "fourth": null, "fourth_percent": 0, "nitrogen": 0}, "nominal_atomic_percent": {"O": 66.67, "Si": 29.67, "Zr": 3.67}, "method": "One cell of this glass, which learned potentials quenched from the melt and DFT then relaxed. One cell's values scatter about the glass's. Springs kept the hot anions from pairing. So fast a quench leaves more disorder than a real glass has, and the composition may really crystallise or unmix. VASP then calculated the cells in r²SCAN+rVV10 at one k-point, without spin. A cell counts as relaxed if no force is over 0.15 eV/Å. A learned potential proposes how the ions follow a strain or a field, and directions in which it slides are pinned. That can leave one cell's modulus a fifth too high. The moduli are Voigt's averages, an upper bound. Neighbours are counted within 1.32 times the cation's usual distance to its three nearest anions, and their means are over the cations. The mean bond length averages each kind of bond's median. The formation energy is from the elements' crystals and molecules, whose runs had their own cutoff and k-meshes, with no correction. The electrons' responses are plain r²SCAN's. The spectrum is of independent electrons on a finer mesh, with the empty bands raised by HSE06's shift. Tauc's line is fitted where α is 30,000 to 100,000 per cm, and no gap is given where it ends well below the cells' lowest transitions. The index is at 633 nm, from ε∞ in a finite field, with that spectrum's dispersion.", "check_against_measurements": {"summary": "Against measurements on dense films and bulk glasses of oxides and oxynitrides, this method's mean error, and its root-mean-square error in a change, were: density 1% low and 5% (45 cases); Young's modulus 18% low and 21% (29 cases); index 1% high and 3% (34 cases); dielectric constant κ 3% low and 37% (76 cases); Tauc gap 13% low and 23% (31 cases, and 1 with no value). Over amorphous materials of all sorts, they were 1% high and 2% for 50 bond lengths, and 1% high and 13% for 53 coordination numbers. No formation energy or thermal conductivity was compared.", "properties": {"density": {"bar": "met", "least_change_taken_as_resolved": "12%"}, "Young's modulus": {"bar": "missed, with an error in a change of 21% (23% among films), against a bar of 11% and 64% for predicting no change", "least_change_taken_as_resolved": "26%"}, "refractive index": {"bar": "missed, with an error in a change of 4.1% among films, against a bar of 3.5% and 19% for predicting no change", "least_change_taken_as_resolved": "7%"}, "dielectric constant κ": {"bar": "missed, with an error in a change of 37% (45% among films), against a bar of 15% and 90% for predicting no change", "least_change_taken_as_resolved": "57%"}, "Tauc gap": {"bar": "missed, with an error in a change of 23%, against a bar of 9% and 39% for predicting no change", "least_change_taken_as_resolved": "26%"}, "mean bond length": {"bar": "missed, with an error in a change of 2.7% among films, against a bar of 2% and 22% for predicting no change", "least_change_taken_as_resolved": "4%"}, "mean coordination number": {"bar": "missed, with an error in a change of 13% (15% among films), against a bar of 10% and 69% for predicting no change", "least_change_taken_as_resolved": "17%"}}}, "atoms_in_the_cell": {"O": 66, "Si": 30, "Zr": 3}, "density_g_per_cm3": 2.56, "youngs_modulus_gpa": 82.814, "mean_coordination": 4.152, "mean_bond_length_angstrom": 1.675, "formation_energy_ev_per_atom": -3.017, "static_dielectric_constant": 4.872, "refractive_index": 1.54, "tauc_gap_ev": 6.518, "bulk_modulus_gpa": 47.426, "shear_modulus_gpa": 34.25, "electronic_dielectric_constant": 2.34, "hse06_gap_between_levels_at_gamma_ev": 5.994, "failures": [], "structure_from_the_learned_potential": {"cubic_cell_side_angstrom": 11.217, "positions_angstrom": {"O": [[3.533, 8.379, 3.683], [3.889, 10.737, 4.718], [5.698, 8.232, 10.409], [0.924, 5.137, 9.31], [4.398, 10.553, 11.167], [3.779, 8.204, 0.99], [2.791, 10.374, 2.023], [8.521, 6.218, 6.198], [9.039, 0.95, 9.518], [1.234, 10.897, 4.58], [1.453, 8.065, 2.156], [11.093, 4.377, 7.032], [5.811, 4.506, 7.801], [10.921, 4.407, 2.221], [3.339, 1.58, 1.053], [11.004, 1.93, 1.228], [3.557, 6.166, 9.231], [5.561, 8.812, 5.245], [10.774, 9.07, 3.721], [7.85, 3.633, 6.302], [6.992, 5.192, 4.367], [9.664, 8.23, 7.535], [2.326, 5.415, 7.111], [8.622, 5.761, 2.426], [7.958, 9.761, 10.05], [9.576, 4.554, 4.53], [1.821, 3.555, 0.085], [9.587, 5.832, 8.554], [10.482, 8.05, 10.027], [2.404, 3.59, 2.588], [3.234, 8.839, 9.617], [0.475, 9.792, 8.203], [7.719, 3.148, 8.835], [6.641, 3.259, 1.519], [2.481, 0.599, 6.662], [4.596, 10.719, 7.784], [8.101, 8.884, 5.587], [7.605, 0.743, 1.4], [3.067, 8.873, 6.346], [10.213, 7.962, 1.378], [5.234, 0.16, 2.228], [1.69, 4.055, 5.081], [8.154, 7.434, 11.141], [2.129, 0.469, 9.075], [10.221, 5.653, 11.191], [8.952, 2.506, 2.708], [6.186, 1.824, 7.084], [0.28, 2.35, 3.808], [1.842, 2.882, 7.585], [10.278, 3.376, 9.442], [7.213, 7.027, 8.351], [7.118, 7.672, 3.448], [1.195, 7.412, 8.299], [7.16, 10.289, 3.582], [6.002, 5.762, 1.982], [10.171, 0.284, 3.3], [10.908, 6.589, 3.538], [8.729, 2.852, 0.102], [2.8, 1.814, 4.349], [10.191, 10.455, 5.816], [6.469, 0.552, 9.256], [8.281, 10.554, 7.624], [6.834, 9.465, 1.163], [6.177, 5.055, 10.691], [4.261, 4.063, 0.864], [4.139, 1.98, 8.476]], "Si": [[1.763, 2.966, 3.906], [2.896, 8.753, 2.247], [5.783, 4.526, 0.955], [9.781, 7.187, 0.026], [7.157, 6.12, 3.041], [5.31, 0.878, 8.132], [6.724, 10.782, 2.097], [3.985, 9.147, 5.062], [2.626, 1.557, 8.039], [6.806, 3.265, 7.479], [7.91, 11.061, 9.117], [10.44, 1.78, 2.725], [10.011, 5.306, 3.164], [8.232, 4.861, 5.358], [11.145, 8.385, 8.616], [4.239, 8.963, 10.841], [11.16, 7.927, 2.677], [2.967, 3.153, 1.133], [1.457, 4.142, 6.65], [10.909, 10.526, 4.349], [2.093, 6.072, 8.57], [6.952, 8.925, 4.448], [9.079, 9.625, 6.603], [8.631, 6.797, 7.673], [7.186, 8.714, 11.0], [2.598, 0.398, 5.053], [8.87, 2.529, 9.73], [10.748, 4.713, 8.57], [3.906, 0.105, 1.303], [7.943, 2.324, 1.463]], "Zr": [[2.621, 9.926, 8.069], [11.119, 3.798, 0.381], [5.581, 5.977, 9.103]]}}, "structure_relaxed_by_dft": {"cubic_cell_side_angstrom": 11.21, "positions_angstrom": {"O": [[3.537, 8.39, 3.684], [3.892, 10.737, 4.732], [5.695, 8.233, 10.39], [0.917, 5.149, 9.299], [4.39, 10.546, 11.146], [3.796, 8.198, 0.993], [2.786, 10.366, 2.013], [8.516, 6.208, 6.188], [9.042, 0.946, 9.506], [1.241, 10.889, 4.584], [1.463, 8.042, 2.148], [11.082, 4.385, 7.022], [5.813, 4.52, 7.787], [10.925, 4.397, 2.214], [3.341, 1.582, 1.045], [11.008, 1.914, 1.227], [3.556, 6.174, 9.225], [5.559, 8.803, 5.257], [10.784, 9.068, 3.704], [7.859, 3.618, 6.31], [6.992, 5.168, 4.36], [9.66, 8.224, 7.53], [2.321, 5.43, 7.102], [8.626, 5.755, 2.428], [7.964, 9.748, 10.048], [9.579, 4.537, 4.528], [1.823, 3.553, 0.057], [9.56, 5.821, 8.549], [10.464, 8.026, 10.02], [2.401, 3.585, 2.57], [3.211, 8.82, 9.616], [0.453, 9.802, 8.214], [7.7, 3.146, 8.843], [6.644, 3.263, 1.494], [2.482, 0.609, 6.668], [4.576, 10.714, 7.813], [8.101, 8.868, 5.589], [7.605, 0.741, 1.405], [3.061, 8.864, 6.354], [10.209, 7.938, 1.379], [5.23, 0.15, 2.219], [1.687, 4.068, 5.068], [8.139, 7.414, 11.135], [2.108, 0.478, 9.079], [10.202, 5.626, 11.171], [8.948, 2.513, 2.707], [6.165, 1.823, 7.094], [0.28, 2.357, 3.805], [1.843, 2.896, 7.573], [10.271, 3.372, 9.422], [7.208, 7.061, 8.339], [7.107, 7.658, 3.455], [1.188, 7.424, 8.289], [7.152, 10.277, 3.588], [6.003, 5.763, 1.973], [10.159, 0.29, 3.315], [10.915, 6.576, 3.542], [8.74, 2.837, 0.1], [2.798, 1.822, 4.351], [10.191, 10.438, 5.814], [6.468, 0.549, 9.268], [8.271, 10.543, 7.619], [6.833, 9.452, 1.164], [6.183, 5.065, 10.666], [4.262, 4.068, 0.854], [4.128, 1.98, 8.508]], "Si": [[1.763, 2.975, 3.896], [2.9, 8.743, 2.244], [5.785, 4.534, 0.938], [9.765, 7.163, 0.028], [7.157, 6.107, 3.04], [5.301, 0.879, 8.154], [6.725, 10.77, 2.1], [3.983, 9.145, 5.069], [2.614, 1.571, 8.046], [6.799, 3.265, 7.478], [7.91, 11.049, 9.117], [10.434, 1.778, 2.725], [10.016, 5.292, 3.166], [8.233, 4.843, 5.355], [11.127, 8.386, 8.618], [4.236, 8.953, 10.827], [11.162, 7.91, 2.674], [2.967, 3.158, 1.113], [1.454, 4.156, 6.637], [10.908, 10.516, 4.348], [2.09, 6.084, 8.564], [6.948, 8.911, 4.453], [9.075, 9.616, 6.601], [8.622, 6.795, 7.66], [7.182, 8.702, 10.993], [2.599, 0.407, 5.059], [8.866, 2.527, 9.718], [10.735, 4.718, 8.563], [3.902, 0.106, 1.293], [7.941, 2.324, 1.46]], "Zr": [[2.6, 9.927, 8.076], [11.11, 3.78, 0.373], [5.582, 6.0, 9.08]]}}, "run_times": ["melt and quench on the learned potential PET-MAD-S 1.6 (with VASP's single points, to correct its pressure), 6 runs (99 to 102 atoms): 2,711 to 7,871 s each on 4 vCPUs (AMD EPYC, Intel Xeon).", "r²SCAN+rVV10 relaxation in VASP, 6 runs (99 to 102 atoms): 196 to 1,051 s each on 16 vCPUs (AMD EPYC, Intel Xeon).", "r²SCAN response to a field in VASP, 4 runs (99 to 102 atoms): 935 to 2,505 s each on 16 vCPUs (AMD EPYC, Intel Xeon).", "r²SCAN response to a field in VASP (again, by damped steps, as the Born charges had missed their sum rule) (102 atoms): 3,181 s on 16 vCPUs (AMD EPYC).", "r²SCAN+rVV10 force constants in VASP, 4 runs (99 to 102 atoms): 437 to 1,153 s each on 16 vCPUs (AMD EPYC, Intel Xeon).", "r²SCAN+rVV10 elastic constants in VASP, 6 runs (99 to 102 atoms): 756 to 1,212 s each on 16 vCPUs (AMD EPYC, Intel Xeon).", "HSE06 levels in VASP, 4 runs (99 to 102 atoms): 103 to 196 s each on 16 vCPUs (AMD EPYC, Intel Xeon).", "r²SCAN optical spectrum in VASP, 4 runs (99 to 102 atoms): 530 to 930 s each on 16 vCPUs (AMD EPYC, Intel Xeon)."]}